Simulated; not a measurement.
{"formula": "Cu2NiF6", "space_group": "C2/m", "property": "orbital make-up of the electronic states", "method": {"name": "r²SCAN+U (U = 3 eV on Cu and 2.4 eV on Ni), with Löwdin's projections of the states", "program": "our DFT code", "known_error": "In our tests on eleven compounds of Cr to Ni, VASP's U, which acts on other orbitals than our DFT code's, gave the d states 1 to 9 points more of the valence edge, in one made the lowest empty state another band's, and moved the d states' centre up by up to 0.4 eV and the anion's p down by up to 0.6 in the five where those were compared, while another choice of orbitals often changes a share by 10 to 60% of itself."}, "notes": ["Our DFT code projects the states on free atoms' orbitals, made orthogonal by Löwdin's method, and our own script averages over energy, so counts and shares are approximate.", "A shell's centre is the mean energy of the middle 80% of its filled states, over all its element's atoms, and its marks are the means around their 10% and 90% points. Its count includes its share of the bonds, so a formally empty shell has one too.", "What a shell has below the lowest energy that is counted, as in the 2s bands of N, O and F, is left out, so its count can be short.", "Energies are from the valence-band top, and states are counted down to −12 eV. A shell may have gaps between its marks, so its centre is a mean and needn't be a level. Weight in a distant band can pull a mark far out, and the centre too.", "The U lowers the filled states of the shell that it acts on and raises the empty ones, so these figures depend on its size.", "The shares of the highest filled and the lowest empty state are means over any states that are degenerate with them. Those within 0.3 eV can differ, since a flatter band nearby can outweigh that state.", "The rest of the states lies in shells that aren't named, such as most elements' outer s, or in no orbital, as between the atoms. Most metals' empty p shells aren't projected on, so their neighbours' counts and shares take in part of that weight.", "The remaining notes are on the crystal's structure and ground state.", "In our tests on five chlorides and bromides, the gap in r²SCAN with a U was up to 1.5 eV too narrow. We have tested no fluoride, whose gap may be several eV too narrow.", "r²SCAN+U can choose the wrong magnetic order, or give one to a crystal that really has none.", "Where Cu is beyond divalent, the gap and the moments can be false: r²SCAN with a U gave both to LaCuO₃, whose films are paramagnetic metals (Wang et al., arXiv:2504.07369, 2025).", "With a U, an order of the d orbitals can distort a crystal far more than it really does."], "caution": "The crystal's structure or ground state is in some doubt; see the notes after the results.", "values": {"filled_shells": {"Cu 3d": {"electrons_per_atom": 9.1, "centre_eV": -3.24, "lower_mark_eV": -5.8, "upper_mark_eV": -1.3}, "Ni 3d": {"electrons_per_atom": 8.1, "centre_eV": -2.17, "lower_mark_eV": -5.2, "upper_mark_eV": -0.8}, "F 2p": {"electrons_per_atom": 5.7, "centre_eV": -3.56, "lower_mark_eV": -5.8, "upper_mark_eV": -1.4}}, "shares_within_0.3_eV_of_the_valence_band_top_percent": {"F 2p": 46, "Cu 3d": 38, "Ni 3d": 14, "the rest": 1}, "shares_within_0.3_eV_of_the_conduction_band_bottom_percent": {"Cu 3d": 80, "F 2p": 16, "the rest": 4}, "shares_of_the_highest_filled_state_percent": {"F 2p": 48, "Cu 3d": 34, "Ni 3d": 17, "the rest": 1}, "shares_of_the_lowest_empty_state_percent": {"Cu 3d": 82, "F 2p": 11, "the rest": 6}}, "structure": {"cell": {"a": 5.362, "b": 8.436, "c": 4.45, "beta": 94.1}, "sites": [["Cu", "4g", 0, 0.3279, 0], ["Ni", "2c", 0, 0, 0.5], ["F", "4i", 0.3387, 0, 0.7632], ["F", "8j", 0.1495, 0.1664, 0.2504]], "relaxed_in": "r²SCAN+U (U = 3 eV on Cu and 2.4 eV on Ni)", "starting_structure": "a calculated one from the Alexandria database"}, "ground_state": {"method": "r²SCAN+U", "program": "our DFT code", "energy_above_hull_meV_per_atom": 39, "magnetic_order": "ferrimagnetic"}, "notes_on_the_results": {"notes": ["The remaining notes are on the crystal's structure and ground state.", "The crystal's relaxation began in space group P-31m with 9 atoms in the primitive cell, and didn't keep that symmetry.", "In rougher runs, whose k-points may differ, another magnetic order has nearly the lowest one's energy, and a gap in r²SCAN+U that is about 0.3 eV wider.", "The electrons with a U may settle in several states, and this is the lowest that a search found in this cell."]}, "run_times": {"this_property": ["Our DFT code, r²SCAN+U single point with density of states (9 atoms, 6×6×6 k-mesh, 1,872-point k-mesh for the density of states, spin-polarised): 42 s on 16 vCPUs (AMD EPYC)."]}}